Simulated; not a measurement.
{"formula": "HfZrRh2Cu2In2", "space_group": "P-4m2", "property": "orbital make-up of the electronic states", "method": {"name": "r²SCAN, with Löwdin's projections of the states", "program": "our DFT code", "known_error": "In our tests on 61 crystals, our DFT code and VASP agreed within 0.05 eV on a centre and 1 point on a share nine times in ten, but another choice of orbitals often changes a share by 10 to 60% of itself, and typically moves a centre by 0.1 eV, or by 0.3 for an early metal's d and 0.7 for a metal's p."}, "notes": ["Our DFT code projects the states on free atoms' orbitals, made orthogonal by Löwdin's method, and our own script averages over energy, so counts and shares are approximate.", "A shell's centre is the mean energy of the middle 80% of its filled states, over all its element's atoms, and its marks are the means around their 10% and 90% points. Its count includes its share of the bonds, so a formally empty shell has one too.", "Energies are from the Fermi level, and states are counted down to −12 eV, or −17 for Hf 5d, Zr 4d, In 5s and In 5p. A shell may have gaps between its marks, so its centre is a mean and needn't be a level. Weight in a distant band can pull a mark far out, and the centre too.", "Densities of states are of both spins, and are converged to about 5%, except beside narrow peaks and in dips. Those at the Fermi level are averaged over about 0.1 eV, so beside a steep edge they take in its tail.", "The rest of the states lies in shells that aren't named, such as most elements' outer s, or in no orbital, as between the atoms. Most metals' empty p shells aren't projected on, so their neighbours' counts and shares take in part of that weight.", "These states are calculated without spin–orbit coupling, which would split Hf 5d and In 5p."], "structure": {"cell": {"a": 4.547, "c": 6.439}, "sites": [["Hf", "1a", 0, 0, 0], ["Zr", "1c", 0.5, 0.5, 0.5], ["Rh", "2g", 0, 0.5, 0.2469], ["Cu", "2g", 0, 0.5, 0.7545], ["In", "1b", 0.5, 0.5, 0], ["In", "1d", 0, 0, 0.5]], "relaxed_in": "r²SCAN", "starting_structure": "a calculated one from the Open Quantum Materials Database"}, "values": {"filled_shells": {"Hf 5d": {"electrons_per_atom": 3.0, "centre_eV": -2.69, "lower_mark_eV": -5.7, "upper_mark_eV": -0.3}, "Zr 4d": {"electrons_per_atom": 3.0, "centre_eV": -2.49, "lower_mark_eV": -5.4, "upper_mark_eV": -0.3}, "Rh 4d": {"electrons_per_atom": 8.4, "centre_eV": -2.6, "lower_mark_eV": -4.2, "upper_mark_eV": -1.2}, "Cu 3d": {"electrons_per_atom": 9.7, "centre_eV": -3.41, "lower_mark_eV": -4.1, "upper_mark_eV": -2.3}, "In 5s": {"electrons_per_atom": 1.1, "centre_eV": -6.64, "lower_mark_eV": -8.2, "upper_mark_eV": -2.3}, "In 5p": {"electrons_per_atom": 2.5, "centre_eV": -3.16, "lower_mark_eV": -5.7, "upper_mark_eV": -0.5}}, "states_at_the_fermi_level_per_eV_per_atom": 0.6, "mean_states_per_eV_per_atom_in_ranges_from_the_fermi_level": {"−1.5 to 0 eV": 0.55, "−0.3 to 0 eV": 0.61, "0 to 0.3 eV": 0.65, "0 to 1.5 eV": 0.33}, "shares_at_the_fermi_level_percent": {"Zr 4d": 24, "Hf 5d": 21, "Rh 4d": 20, "In 5p": 18, "Cu 3d": 9, "In 5s": 1, "the rest": 7}, "states_at_the_fermi_level_per_eV_per_atom_of_its_element": {"Hf 5d": 0.99, "Zr 4d": 1.15, "Rh 4d": 0.49, "Cu 3d": 0.22, "In 5s": 0.026, "In 5p": 0.42}}, "ground_state": {"method": "r²SCAN", "program": "our DFT code", "energy_above_hull_meV_per_atom": 67, "magnetic_order": "none"}, "notes_on_the_results": {"notes": ["Within 1.5 eV of the Fermi level the density of states, per eV and atom and averaged over about 0.1 eV, is highest (0.73) at −0.95 eV. It stays above half of that from −1.18 to +0.42 eV. Within 1.5 eV of the Fermi level it is lowest (0.14) at +0.60 eV."]}, "run_times": {"this_property": ["Our DFT code, r²SCAN single point with density of states (8 atoms, 384 k-points, 2,250-point k-mesh for the density of states): 29 s on 16 vCPUs (AMD EPYC)."]}}